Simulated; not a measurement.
{"formula": "Pd8Au2S", "space_group": "P-1", "property": "relaxed structure and formation energy", "method": {"name": "r²SCAN", "program": "dft", "known_error": "On alloys and other crystals with few anions or none in our tests, it missed measured formation enthalpies by 0.05 eV per atom and volumes by 1.5% on average. Its competing phases and elements may have used any of our builds. Put on one zero, their energies agreed within 0.13 meV per atom in nine of ten, but about one magnetic run in fifty ended in another state."}, "notes": ["A learned potential took the relaxation's first steps, and DFT finished it. No distortion of lower symmetry was looked for, except any that an order of spins or orbitals brings, so the crystal may be unstable against one.", "The values with spin–orbit coupling rest on a further run, with no atom moved. All the others leave it out.", "The hull is built from a list of measured and predicted phases of these elements, in the same method. Most of those were relaxed by a learned potential and then loosely by DFT, which in a few left the potential's cell as it was.", "In our tests the cohesive energies of 22 transition metals missed by 0.4 eV per atom on average, and a compound carries its elements' errors in proportion.", "The states at the Fermi level are averaged over about 0.1 eV.", "A label such as Pd1 counts that element's sites, in the structure's order.", "The formation energy is relative to fcc Pd (ferromagnetic in r²SCAN, unlike the real metal; the moments lower that metal by about 10 meV per Pd atom), fcc Au and orthorhombic S₈.", "Our list of phases has no other structure of this formula, so none was compared."], "structure": {"cell": {"a": 4.945, "b": 5.523, "c": 7.599, "alpha": 109.53, "beta": 91.05, "gamma": 115.83}, "sites": [["Pd", "2i", 0.0313, 0.431, 0.1679], ["Pd", "2i", 0.17, 0.0094, 0.2771], ["Pd", "2i", 0.2372, 0.7965, 0.5487], ["Pd", "2i", 0.4678, 0.2114, 0.9421], ["Au", "2i", 0.3705, 0.3977, 0.6507], ["S", "1a", 0, 0, 0]], "relaxed_in": "r²SCAN", "before_relaxation": {"source": "a calculated one from the Alexandria database", "space_group": "P-1", "cell": {"a": 5, "b": 5.564, "c": 7.656, "alpha": 109.41, "beta": 90.99, "gamma": 115.93}, "sites": [["Pd", "2i", 0.0302, 0.4305, 0.1681], ["Pd", "2i", 0.1707, 0.0109, 0.2778], ["Pd", "2i", 0.2367, 0.7956, 0.5488], ["Pd", "2i", 0.4681, 0.2105, 0.942], ["Au", "2i", 0.3716, 0.3982, 0.6519], ["S", "1a", 0, 0, 0]]}}, "values": {"formation_energy_eV_per_atom": -0.123, "energy_above_hull_meV_per_atom": 17, "cohesive_energy_eV_per_atom": 4.0, "band_gap_eV": 0.0, "states_at_fermi_level_per_eV_per_atom": 0.5, "unenhanced_sommerfeld_coefficient_mJ_per_K2_per_mol_of_atoms": 1.17, "density_g_per_cm3": 12.28, "volume_Å3_per_atom": 15.7, "magnetic_order": "none", "formation_energy_with_spin_orbit_eV_per_atom": -0.122, "band_gap_with_spin_orbit_eV": 0.0, "states_at_fermi_level_with_spin_orbit_per_eV_per_atom": 0.51, "dimensions_of_bonding": 3, "is_polar": false, "nearest_neighbours_Å": {"Pd–S": 2.22, "Pd–Au": 2.76, "Pd–Pd": 2.77}, "neighbours": {"Pd1": "1 S at 2.23 Å, 2 Au at 2.76 and 2.84 Å and 9 Pd at 2.77 to 3.18 Å", "Pd2": "1 S at 2.23 Å, 3 Au (1 at 2.76, 1 at 2.85 and 1 at 2.91 Å) and 7 Pd at 2.77 to 3.05 Å", "Pd3": "8 Pd at 2.77 to 2.92 Å and 4 Au (1 at 2.84, 1 at 2.88 and 2 at 2.90 Å) [anticuboctahedron]", "Pd4": "1 S at 2.22 Å, 10 Pd at 2.77 to 3.24 Å and 2 Au at 2.85 and 2.97 Å", "Au": "11 Pd at 2.76 to 2.97 Å and 1 Au at 2.96 Å [anticuboctahedron]", "S": "6 Pd (2 at 2.22 and 4 at 2.23 Å) [SPd₆ octahedron, angles 86 to 94°]"}, "lowest_mixture_of_other_formulas": [{"formula": "Pd4S", "space_group": "P-42_1c", "share_of_atoms": 0.455, "formation_energy_eV_per_atom": -0.218, "structure_is_from": "the Materials Project"}, {"formula": "Pd3Au", "space_group": "Pm-3m", "share_of_atoms": 0.364, "formation_energy_eV_per_atom": -0.055, "structure_is_from": "the Materials Project"}, {"formula": "PdAu", "space_group": "I4_1/amd", "share_of_atoms": 0.182, "formation_energy_eV_per_atom": -0.111, "structure_is_from": "our own calculations"}], "energy_above_that_mixture_meV_per_atom": 17}, "notes_on_the_results": {"notes": ["No lower state came from starting with parallel or opposed spins."]}, "run_times": {"relaxation_and_ground_state": ["The learned potential PET-MAD, first guess at the structure, which DFT may not use (11 atoms): 12 s on 4 vCPUs (Intel Xeon).", "r²SCAN single point (11 atoms, 60 k-points, spin-polarised): 31 s on 4 vCPUs (Intel Xeon).", "r²SCAN single point, 12 runs: from 8 s (11 atoms, 224 k-points, light settings) to 80 s (22 atoms, 112 k-points, spin-polarised, light settings) on 16 vCPUs, summing to 5.2 min.", "r²SCAN relaxation (11 atoms, 224 k-points, 5 steps): 11 s on 16 vCPUs (AMD EPYC).", "r²SCAN single point with band energies (11 atoms, 280 k-points, bands at 658 k-points): 38 s on 16 vCPUs (Intel Xeon).", "r²SCAN single point with density of states (11 atoms, 120 k-points, 960-point k-mesh for the density of states): 24 s on 16 vCPUs (Intel Xeon).", "r²SCAN+SOC single point with density of states (11 atoms, 120 k-points, 960-point k-mesh for the density of states): 2.5 min on 16 vCPUs (Intel Xeon).", "Together these used 2.4 vCPU-hours."]}}